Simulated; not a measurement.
{"formula": "LaNi2Zn3", "space_group": "P6/mmm", "property": "optical response and colour of a metal", "method": {"name": "r²SCAN", "program": "dft", "known_error": "In our tests on 21 metals, its reflectance near 633 nm missed the measured one by 4 percentage points in the median, but by 19 to 28 in copper, TiN and AuAl₂, and in an earlier test by 38 in VN."}, "notes": ["The spectrum is that of independent particles, without local fields or spin–orbit coupling. The free electrons' damping isn't calculated, but taken as 0.1 eV. The transitions between bands are smeared by 0.1 eV, and their lifetimes, which would smooth peaks and dips, are left out.", "A reflectance is a flat surface's at normal incidence, and the colour is that of its mirror reflection in daylight. They and ε are means over polarisations. The film is free-standing and has that mean ε, and the sunlight is AM1.5G. The sphere is far smaller than the wavelength, and a value for a range is a mean over photon energy.", "r²SCAN misplaces the f levels of La, so the transitions from or to them are unreliable.", "The lowest plasmon is taken as the first energy at which ε₁ rises through zero with an ε₂ under 2, or under 5 if that zero is sharp. The strongest peak of energy loss can lie far higher. Over 8 eV ε₁ often grazes zero, so the plasmon can be many eV wide, and another zero could have counted. Its energy hasn't been tested against measurement."], "caution": "The crystal's structure or ground state is in some doubt; see the notes after the results.", "values": {"unscreened_plasma_energy_of_free_electrons_eV": 5.15, "least_unscreened_plasma_energy_over_polarisations_eV": 3.91, "polarisation_of_plasmon_and_onset": "along c", "lowest_plasmon_eV": 12.21, "interband_onset_eV": null, "reflectance_percent": {"450 nm": 55, "550 nm": 52, "633 nm": 53, "650 nm": 55}, "permittivity_at_633_nm": {"ε1": -3.9, "ε2": 12}, "interband_ε2": {"0.5 eV": 70, "0.75 eV": 40, "1 eV": 37, "1.25 eV": 21, "1.5 eV": 16, "2 eV": 12, "3 eV": 9.9, "5 eV": 5.8}, "plasmonic_quality_−ε1/ε2_at_633_nm": 0.31, "colour_CIELAB": {"L*": 77, "a*": 1, "b*": -1, "C*": 2}, "sunlight_absorbed_by_an_opaque_piece_percent": 36, "daylight_through_a_10_nm_film_percent": 31, "width_of_hyperbolic_range_eV": 0.0, "absorption_of_a_small_sphere_in_water_um2_per_um3": {"400 to 700 nm": 20, "700 to 1350 nm": 5.4}, "mean_interband_ε2_from_800_to_2500_nm": 34}, "structure": {"cell": {"a": 5.266, "c": 4.031}, "sites": [["La", "1a", 0, 0, 0], ["Ni", "2c", "1/3", "2/3", 0], ["Zn", "3g", 0.5, 0, 0.5]], "relaxed_in": "r²SCAN", "starting_structure": "a calculated one from the Materials Project"}, "ground_state": {"method": "r²SCAN", "program": "dft", "energy_above_hull_meV_per_atom": 14, "magnetic_order": "none"}, "notes_on_the_results": {"notes": ["The free electrons' plasma energy is 5.15 eV (3.9 across c and 7.0 along c). The plasmon is given for light polarised along c, where the crystal conducts best. That polarisation's ε₁ first rises through zero at 3.95 eV, but with an ε₂ of 5.0 that is too damped to count as a plasmon. The lowest zero that is sharp, or has little loss, is the plasmon at 12.21 eV.", "Up to 8 eV, the mean ε₂ of the transitions between bands has a local peak of 11 at 4.4 eV. For light polarised along c, the ε₂ of the transitions between bands is already over 1 at 0.3 eV, the lowest energy that is looked at, so no onset is given. A clear window, in which it stays under 1 just above the plasmon, is looked for only where the plasmon lies under 5 eV.", "At 633 nm, by axis, ε is −1.3 + 12i across c and −8.9 + 12i along c. Depending on the polarisation, it reflects 48% across c and 64% along c, a contrast of 16 points.", "Between 0.5 and 5 eV, a small sphere of it in water absorbs with its most prominent peak at 3.60 eV, where its cross-section for each volume is 50 μm² per μm³ and ε is −3.0 + 4.9i for the polarisation that absorbs most. By 5 eV that cross-section has risen further, to 87. The sphere's plasmon needs ε₁ near −3.5 and a small ε₂.", "From 6.12 eV to 6.98 eV, ε₁ is negative for one polarisation and positive for another, and that is the widest of several such stretches. But to count as hyperbolic it has to be larger in size than ε₂ in both, and no such range is 0.05 eV wide. Within that stretch it comes nearest at 6.80 eV, where ε is −1.2 + 5.2i across c and 0.36 + 4.0i along c.", "The remaining notes are on the crystal's structure and ground state.", "The crystal lies 14 meV per atom above another structure of this formula, one built by analogy with a form of CaNi₂Zn₃, in space group P6/mmm too but with its atoms arranged differently."]}, "run_times": {"this_property": ["r²SCAN single point with independent-particle optics (6 atoms, 704 k-points, 52 empty bands): 21 min on 4 vCPUs (AMD EPYC)."]}}